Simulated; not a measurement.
{"material": "amorphous SiO₂/largely crystalline HfO₂ with an oxide layer of 50% Ta and 50% Y", "family": "dipole layers between amorphous silica and largely crystalline hafnia", "design": {"dopant": "Y", "codopant": "Ta", "share": 50}, "added_cations_1e14_per_cm2": {"Ta": 3.63, "Y": 3.63}, "method": "Learned potentials made this structure. NEP89 quenched the two films, and PET-MAD relaxed them, and then, with every mass set to 25 u, melted the middle of the stack at 5000 K, held it at 3200 K for 4.5 ps, cooled it to 1400 K in 9 ps and then to 100 K, and relaxed it. r²SCAN at 500 eV (PAW, Γ point, dipole correction) then relaxed it for up to 12 steps, towards 0.12 eV/Å. Atoms tagged 0 stayed where the potentials put them, and those tagged 2 moved as one body. The undoped stacks' and crystalline oxides' values were calculated beforehand in the DFT code, with the same PAW files. A threshold shift is the vacuum step of a blank, which is the same stack with a layer of HfO₂, less this stack's.", "check_against_measurements": "This method missed its check: for six elements, differences between mean shifts were 0.32 V off, where 0.25 was allowed and predicting no change gives 0.44. That supports a large change's direction, and not its size. The other quantities are unchecked. Measured with Y alone, in other stacks: −0.14 V for 0.1 nm of its oxide, and −0.22 V for 0.7 nm (Zheng et al., IEEE Transactions on Electron Devices, 2022).", "limits": "There is no silicon channel, gate metal or fixed charge, and the layer was put at the interface by hand. The potentials have no explicit long-range electrostatics. PET-MAD's energies favour large dipoles more than r²SCAN's do, so it probably exaggerates differences between layers. The slab's free faces can set its gap. The melt's height is fixed by an assumed volume for each oxide, which the added thickness mostly repeats.", "note": "This is one small glass. Its step scatters from glass to glass by 0.6 to 1.2 V, depending on the layer, so only the mean of many is a prediction. A state's shares are as the DFT code divides it among the atoms, and another division would give other shares.", "zero_of_the_shifts": "The blank only adds HfO₂ to HfO₂, which should shift nothing, yet its vacuum step lies 0.26 ± 0.05 V from that of the stack with no layer, for an unknown cause. So the zero of these shifts is unsure by about that much, and those from the blank were mostly more negative than the measured ones. This layer's mean shift is negative from the blank and positive from the stack with no layer, so the calculation doesn't show which way it moves a threshold.", "threshold_shift_of_all_cells_V": {"mean": -0.255, "standard_error": 0.076, "cells": 125, "mean_from_the_stack_with_no_layer": 0.014}, "left_out_of_the_mean_because": "the gap was under 0.2 eV", "r2SCAN": {"vacuum_step_hafnia_less_silica_eV": -4.14, "slab_gap_eV": 0.084, "highest_filled_state_shares": {"O": 0.93, "Si": 0.07, "Hf": 0.0, "Y": 0.0, "Ta": 0.0}, "lowest_empty_state_shares": {"O": 0.44, "Si": 0.0, "Hf": 0.52, "Y": 0.02, "Ta": 0.03}, "threshold_shift_V": 2.596, "largest_force_left_eV_per_angstrom": 0.089, "dopants": {"Ta": {"effective_coordination_number": 4.82, "oxygen_bond_angstrom": 1.938, "share_of_its_oxygens_on_Si": 0.21, "share_of_its_oxygens_on_Hf": 0.58}, "Y": {"effective_coordination_number": 5.04, "oxygen_bond_angstrom": 2.261, "share_of_its_oxygens_on_Si": 0.41, "share_of_its_oxygens_on_Hf": 0.5}}, "Si_O_Si_bridges": 41, "oxygens_on_one_Si": 14, "O_O_bonds": 0}, "structure_from_the_learned_potentials": {"cell_angstrom": [10.5, 10.5, 30.0], "elements": "O Si Si Si O O O Si O O O O O O O Si O O Si Si O O Si O O Si O O Si O Si O Si O Si O O O Si O O O O O Si Si O O O Si O O O O Si O O Si O O O O O Si O Si O Si Si Si O O O O O Hf O Hf O O Hf Hf Hf Hf Hf O O O Hf O O O O Hf O Hf O O O O O O O O O O O O O Hf O Hf Hf O Hf Hf O O O O Hf Hf O O O Hf O O Hf O Hf Hf Hf O O O Hf O O O O Hf O O O O O O O O O O Y Y O O Ta O O Y Ta O Ta O Y Ta O O", "tags": "111010100110101011000100100011101000011111101111011010101000010100111010111121111111212121222221221212221222122122211111211122211122221122122121111111111111111111111111", "positions_angstrom": [[5.959, 7.804, 14.044], [5.544, 9.419, 10.198], [2.911, 8.391, 13.884], [6.634, 8.382, 7.688], [3.662, 4.023, 18.622], [3.826, 2.789, 9.003], [6.141, 9.395, 11.711], [9.465, 2.589, 8.456], [0.504, 2.255, 7.992], [0.912, 5.644, 12.811], [0.948, 5.607, 10.161], [0.215, 10.23, 7.95], [4.37, 8.298, 10.132], [9.564, 5.928, 6.269], [4.73, 0.288, 9.792], [0.152, 10.073, 6.314], [9.906, 3.456, 12.336], [5.188, 4.218, 11.495], [8.408, 1.641, 6.019], [4.251, 2.934, 7.464], [5.741, 6.997, 7.69], [4.121, 3.444, 13.72], [5.97, 5.375, 7.611], [7.142, 5.053, 6.547], [7.7, 4.125, 11.197], [5.689, 0.572, 6.281], [8.088, 7.968, 7.145], [10.138, 7.206, 8.579], [8.681, 2.875, 11.421], [3.081, 6.462, 11.499], [6.403, 4.954, 10.64], [8.391, 1.663, 7.654], [3.571, 1.441, 9.975], [6.766, 9.087, 9.13], [2.854, 0.858, 6.327], [1.548, 0.157, 5.655], [4.211, 0.313, 5.611], [1.914, 1.086, 10.054], [1.161, 6.898, 9.097], [8.878, 5.736, 13.488], [6.501, 6.37, 11.341], [7.878, 1.765, 12.285], [0.207, 1.696, 15.916], [4.683, 4.481, 7.164], [3.039, 8.006, 10.973], [3.303, 0.048, 16.017], [4.475, 0.392, 17.079], [9.282, 2.303, 10.042], [3.076, 2.492, 6.402], [3.663, 2.871, 15.161], [2.223, 6.636, 7.981], [6.43, 4.784, 9.047], [1.658, 8.146, 10.14], [9.149, 4.119, 8.06], [10.082, 4.751, 13.268], [2.651, 0.53, 7.937], [3.726, 9.254, 15.072], [9.586, 7.378, 7.046], [9.504, 0.503, 5.621], [8.792, 3.213, 5.62], [6.974, 1.133, 5.431], [3.929, 1.885, 11.518], [6.045, 9.573, 6.776], [3.945, 3.378, 12.08], [5.433, 1.809, 7.318], [8.686, 4.574, 6.566], [8.234, 8.586, 13.263], [6.692, 9.018, 13.186], [1.854, 5.418, 11.457], [1.196, 0.878, 8.571], [2.403, 3.704, 15.782], [10.424, 8.464, 6.148], [8.556, 10.455, 21.109], [10.26, 7.186, 18.915], [1.934, 10.227, 16.797], [6.916, 3.787, 16.353], [10.12, 1.356, 22.754], [2.895, 3.308, 20.357], [5.25, 8.711, 20.277], [9.199, 0.519, 14.316], [4.985, 7.241, 15.868], [9.906, 2.651, 19.82], [9.738, 9.063, 20.376], [6.706, 10.158, 20.618], [6.62, 5.135, 24.143], [1.833, 5.153, 20.05], [4.871, 9.087, 24.507], [4.926, 2.928, 20.864], [4.871, 7.719, 23.037], [9.103, 4.153, 16.842], [3.115, 3.884, 22.557], [6.619, 6.602, 22.748], [10.123, 3.884, 22.56], [10.119, 5.133, 24.146], [3.118, 1.355, 22.752], [7.332, 10.306, 17.421], [4.867, 3.837, 24.507], [1.372, 9.083, 24.509], [3.317, 1.446, 19.468], [10.119, 6.603, 22.752], [1.146, 2.482, 20.919], [1.372, 3.836, 24.519], [1.369, 1.026, 24.569], [8.369, 1.03, 24.568], [7.706, 9.076, 19.171], [8.366, 6.281, 24.566], [6.627, 3.882, 22.56], [4.871, 1.028, 24.561], [8.195, 2.756, 20.902], [4.87, 2.469, 23.036], [6.627, 9.132, 22.554], [0.199, 0.461, 17.582], [1.369, 7.718, 23.034], [1.368, 6.28, 24.566], [8.37, 7.72, 23.035], [0.015, 6.07, 20.587], [1.076, 5.264, 17.361], [7.784, 6.388, 17.862], [9.103, 1.221, 18.645], [1.076, 7.875, 20.988], [10.12, 10.38, 24.14], [4.771, 2.028, 18.223], [0.759, 10.045, 19.386], [0.773, 2.577, 18.214], [3.121, 6.604, 22.752], [6.622, 10.383, 24.139], [10.122, 9.132, 22.553], [9.211, 9.766, 16.808], [6.611, 3.921, 20.354], [9.578, 4.645, 19.487], [1.369, 2.471, 23.043], [8.372, 2.473, 23.041], [3.119, 10.38, 24.138], [8.375, 3.838, 24.518], [8.744, 7.392, 20.972], [2.997, 6.772, 16.59], [3.118, 5.132, 24.144], [6.623, 1.354, 22.749], [9.989, 6.973, 15.988], [4.871, 6.28, 24.569], [8.373, 9.086, 24.51], [6.32, 7.339, 18.967], [3.119, 9.132, 22.552], [7.26, 1.508, 16.247], [0.154, 4.305, 14.735], [2.499, 3.97, 11.688], [3.194, 1.329, 15.016], [6.23, 0.782, 19.018], [4.89, 2.999, 16.257], [6.086, 5.54, 15.593], [3.519, 6.912, 14.222], [3.064, 8.908, 12.369], [9.736, 8.903, 14.687], [2.771, 9.356, 20.122], [1.334, 8.292, 14.291], [7.33, 3.356, 14.449], [9.562, 6.032, 17.539], [2.94, 7.46, 19.22], [6.185, 8.614, 16.99], [1.54, 6.15, 15.106], [2.952, 5.895, 18.297], [6.437, 3.399, 18.384], [7.645, 1.386, 14.159], [4.918, 6.383, 17.908], [6.808, 5.738, 13.369], [0.517, 3.395, 16.44], [6.442, 10.435, 14.041], [6.321, 5.817, 20.226]]}, "structure_after_r2SCAN": {"cell_angstrom": [10.5, 10.5, 30.0], "elements": "O Si Si Si O O O Si O O O O O O O Si O O Si Si O O Si O O Si O O Si O Si O Si O Si O O O Si O O O O O Si Si O O O Si O O O O Si O O Si O O O O O Si O Si O Si Si Si O O O O O Hf O Hf O O Hf Hf Hf Hf Hf O O O Hf O O O O Hf O Hf O O O O O O O O O O O O O Hf O Hf Hf O Hf Hf O O O O Hf Hf O O O Hf O O Hf O Hf Hf Hf O O O Hf O O O O Hf O O O O O O O O O O Y Y O O Ta O O Y Ta O Ta O Y Ta O O", "tags": "111010100110101011000100100011101000011111101111011010101000010100111010111121111111212121222221221212221222122122211111211122211122221122122121111111111111111111111111", "positions_angstrom": [[6.001, 7.944, 14.007], [5.534, 9.457, 10.149], [2.95, 8.552, 13.774], [6.634, 8.382, 7.688], [3.663, 4.226, 18.513], [3.826, 2.789, 9.003], [6.115, 9.487, 11.674], [9.465, 2.589, 8.456], [0.504, 2.255, 7.992], [0.969, 5.739, 12.776], [0.925, 5.661, 10.158], [0.215, 10.23, 7.95], [4.371, 8.34, 10.058], [9.564, 5.928, 6.269], [4.736, 0.331, 9.771], [0.152, 10.073, 6.314], [9.9, 3.567, 12.321], [5.212, 4.245, 11.452], [8.408, 1.641, 6.019], [4.251, 2.934, 7.464], [5.741, 6.997, 7.69], [4.155, 3.534, 13.65], [5.97, 5.375, 7.611], [7.142, 5.053, 6.547], [7.724, 4.29, 11.221], [5.689, 0.572, 6.281], [8.088, 7.968, 7.145], [10.138, 7.206, 8.579], [8.677, 3.008, 11.389], [3.107, 6.543, 11.472], [6.389, 5.033, 10.61], [8.391, 1.663, 7.654], [3.556, 1.451, 9.958], [6.766, 9.087, 9.13], [2.854, 0.858, 6.327], [1.548, 0.157, 5.655], [4.211, 0.313, 5.611], [1.905, 1.09, 10.058], [1.185, 6.933, 9.049], [8.921, 5.925, 13.402], [6.43, 6.461, 11.298], [7.831, 1.904, 12.229], [0.303, 1.877, 15.821], [4.683, 4.481, 7.164], [3.031, 8.067, 10.883], [3.31, 0.189, 15.951], [4.481, 0.554, 17.007], [9.266, 2.365, 10.05], [3.076, 2.492, 6.402], [3.663, 3.019, 15.083], [2.306, 6.673, 8.037], [6.43, 4.784, 9.047], [1.613, 8.201, 10.146], [9.149, 4.119, 8.06], [10.096, 4.903, 13.184], [2.651, 0.53, 7.937], [3.74, 9.425, 14.981], [9.586, 7.378, 7.046], [9.504, 0.503, 5.621], [8.792, 3.213, 5.62], [6.974, 1.133, 5.431], [3.909, 1.917, 11.508], [6.045, 9.573, 6.776], [3.951, 3.426, 12.01], [5.433, 1.809, 7.318], [8.686, 4.574, 6.566], [8.249, 8.774, 13.198], [6.697, 9.164, 13.131], [1.89, 5.496, 11.394], [1.196, 0.878, 8.571], [2.426, 3.906, 15.69], [10.424, 8.464, 6.148], [8.534, 10.693, 21.015], [10.258, 7.386, 18.804], [1.961, 10.346, 16.767], [6.932, 3.966, 16.262], [10.095, 1.606, 22.639], [2.869, 3.505, 20.216], [5.25, 8.901, 20.193], [9.198, 0.73, 14.268], [5.003, 7.404, 15.765], [9.889, 2.84, 19.687], [9.706, 9.302, 20.257], [6.694, 10.366, 20.495], [6.595, 5.385, 24.028], [1.832, 5.375, 19.954], [4.846, 9.337, 24.392], [4.898, 3.152, 20.762], [4.846, 7.969, 22.922], [9.117, 4.336, 16.769], [3.09, 4.135, 22.442], [6.594, 6.853, 22.633], [10.098, 4.135, 22.445], [10.094, 5.384, 24.031], [3.092, 1.606, 22.637], [7.362, 10.491, 17.311], [4.842, 4.088, 24.392], [1.347, 9.334, 24.394], [3.299, 1.655, 19.346], [10.094, 6.854, 22.638], [1.114, 2.704, 20.815], [1.346, 4.087, 24.404], [1.344, 1.277, 24.454], [8.344, 1.28, 24.453], [7.717, 9.284, 19.082], [8.341, 6.532, 24.451], [6.602, 4.133, 22.445], [4.846, 1.278, 24.446], [8.186, 2.989, 20.794], [4.845, 2.719, 22.921], [6.602, 9.382, 22.439], [0.211, 0.65, 17.453], [1.344, 7.969, 22.919], [1.343, 6.53, 24.452], [8.345, 7.971, 22.92], [0.02, 6.293, 20.46], [1.086, 5.445, 17.275], [7.793, 6.598, 17.762], [9.097, 1.389, 18.528], [1.064, 8.117, 20.878], [10.094, 10.631, 24.025], [4.787, 2.206, 18.113], [0.734, 10.281, 19.298], [0.778, 2.761, 18.134], [3.096, 6.855, 22.637], [6.597, 10.634, 24.024], [10.097, 9.383, 22.438], [9.232, 9.95, 16.694], [6.592, 4.131, 20.241], [9.592, 4.851, 19.388], [1.344, 2.722, 22.928], [8.346, 2.723, 22.926], [3.094, 10.63, 24.024], [8.35, 4.089, 24.403], [8.732, 7.632, 20.867], [2.998, 6.954, 16.493], [3.093, 5.383, 24.029], [6.598, 1.605, 22.634], [9.996, 7.162, 15.892], [4.846, 6.531, 24.454], [8.348, 9.337, 24.395], [6.321, 7.545, 18.855], [3.094, 9.382, 22.437], [7.246, 1.692, 16.186], [0.132, 4.473, 14.677], [2.516, 4.04, 11.642], [3.15, 1.489, 14.989], [6.24, 0.983, 18.906], [4.889, 3.149, 16.174], [6.088, 5.69, 15.531], [3.552, 7.077, 14.151], [3.124, 9.025, 12.262], [9.775, 9.095, 14.552], [2.735, 9.569, 19.968], [1.374, 8.46, 14.197], [7.344, 3.531, 14.38], [9.559, 6.216, 17.427], [2.917, 7.672, 19.1], [6.196, 8.795, 16.918], [1.554, 6.335, 14.993], [2.951, 6.098, 18.187], [6.432, 3.595, 18.296], [7.626, 1.548, 14.084], [4.916, 6.58, 17.835], [6.844, 5.844, 13.28], [0.558, 3.596, 16.341], [6.444, 10.575, 14.001], [6.345, 6.026, 20.118]]}, "run_times": ["melt and quench of 2 cells with the learned potential PET-MAD, 64 runs (168 atoms): 2,266 to 6,217 s each on 4 vCPUs (AMD EPYC, Intel Xeon).", "r²SCAN relaxation, 128 runs (168 atoms): 132 to 744 s each on 16 vCPUs (AMD EPYC, Intel Xeon).", "HSE06 single point, 4 runs (168 atoms): 416 to 631 s each on 16 vCPUs (AMD EPYC)."]}